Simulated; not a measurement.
{"formula": "C14H15NO2", "space_group": "P-1", "property": "refractive index and optical absorption", "method": {"name": "r²SCAN+rVV10 by independent particles, moved to HSE06's gap, without excitons, local fields, phonons or spin–orbit coupling", "program": "dft", "known_error": "In our tests on three crystals of molecules or rare-gas atoms the refractive index was 6 to 9% too high, partly because their relaxed cells are denser than the measured ones."}, "notes": ["Local fields, which are strong in a molecule or a molecular ion, would lower the index most along its bonds, and can halve the birefringence, though they hardly changed a carbonate's.", "The onsets rest on HSE06's gap, which is too narrow in such crystals, and leave out excitons, which lower a real edge and so take back much of that error, or reverse it. In our two tests, that gap lay 0.3 and 0.4 eV above the measured edge of absorption.", "Coordinates of k are in the reciprocal axes of the conventional cell.", "The remaining notes are on the crystal's structure and ground state.", "In a crystal of molecules, the gap in r²SCAN+rVV10 was typically 35 to 45% narrower than by G₀W₀ in our tests."], "structure": {"cell": {"a": 6.901, "b": 8.487, "c": 10.226, "alpha": 64.7, "beta": 89.6, "gamma": 83.45}, "sites": [["C", "2i", 0.1628, 0.0368, 0.3376], ["C", "2i", 0.1748, 0.7308, 0.1745], ["C", "2i", 0.225, 0.585, 0.6046], ["C", "2i", 0.223, 0.3104, 0.1532], ["C", "2i", 0.2214, 0.4922, 0.109], ["C", "2i", 0.2514, 0.2416, 0.0529], ["C", "2i", 0.2497, 0.6001, 0.9653], ["C", "2i", 0.278, 0.3515, 0.9073], ["C", "2i", 0.2769, 0.5317, 0.8637], ["C", "2i", 0.3015, 0.2828, 0.7999], ["C", "2i", 0.3013, 0.3062, 0.5727], ["C", "2i", 0.3107, 0.6478, 0.7082], ["C", "2i", 0.3369, 0.114, 0.8087], ["C", "2i", 0.3364, 0.1295, 0.6651], ["H", "2i", 0.0359, 0.0272, 0.2788], ["H", "2i", 0.0654, 0.6108, 0.5985], ["H", "2i", 0.0727, 0.8052, 0.0814], ["H", "2i", 0.1368, 0.9834, 0.4528], ["H", "2i", 0.1181, 0.7487, 0.2675], ["H", "2i", 0.2494, 0.1025, 0.0855], ["H", "2i", 0.2448, 0.7818, 0.681], ["H", "2i", 0.2495, 0.7399, 0.9303], ["H", "2i", 0.2799, 0.6511, 0.4966], ["H", "2i", 0.2925, 0.9623, 0.3205], ["H", "2i", 0.2865, 0.3734, 0.4561], ["H", "2i", 0.3192, 0.7757, 0.1513], ["H", "2i", 0.366, -0.0054, 0.9073], ["H", "2i", 0.3642, 0.0246, 0.6318], ["H", "2i", 0.4677, 0.6521, 0.6928], ["O", "2i", 0.1907, 0.215, 0.2956], ["O", "2i", 0.1873, 0.5475, 0.2147], ["N", "2i", 0.2832, 0.3973, 0.6555]], "relaxed_in": "r²SCAN+rVV10", "starting_structure": "a measured one from the Crystallography Open Database"}, "values": {"refractive_index_at_long_wavelengths": 1.83, "electronic_permittivity": 3.34, "refractive_index_at_589_nm": 1.9, "refractive_index_at_589_nm_by_polarisation": {"nearly perpendicular to the bc plane": 1.58, "at 44° from b": 1.91, "at 20° from c": 2.17}, "birefringence_at_long_wavelengths": 0.467, "birefringence_at_589_nm": 0.583, "abbe_number": 13, "onset_of_direct_absorption_at_1_per_μm_eV": 3.74, "onset_above_band_gap_eV": 0.06, "onset_of_direct_absorption_at_10_per_μm_eV": 3.75, "direct_absorption_at_589_nm_per_μm": 0, "efficiency_of_an_ideal_solar_cell_0.5_μm_thick_by_direct_absorption_percent": 0.4}, "ground_state": {"method": "r²SCAN+rVV10", "program": "dft", "energy_above_hull_meV_per_atom": 195, "magnetic_order": "none"}, "notes_on_the_results": {"notes": ["Every transition is moved up by 0.68 eV, which makes the least direct gap 3.74 eV, as in HSE06. The band gap in HSE06 is 3.68 eV, and without phonons nothing is absorbed between the two.", "The transition across r²SCAN+rVV10's least direct gap, at the zone-boundary point k = (0, 0.5, 0.5), is allowed: its Kane energy 2|p|²/m is 1.84 eV, as a mean over polarisations.", "Some polarisation reaches 1 per μm at 3.74 eV, and at 4.27 eV all of them do, a spread of 0.53 eV. The first polarisation lies at 26° from c and the last at 25° from a, 84° apart.", "Up to 11 eV, the mean ε₂, smoothed by 0.1 eV, has peaks of 6.2 at 4.0 eV, 3.9 at 5.5 eV, 1.5 at 6.3 eV and 1.6 at 7.4 eV.", "The remaining notes are on the crystal's structure and ground state.", "Its volume ends 6% smaller than in the measured structure from which it began. The calculation leaves out thermal and zero-point expansion."]}, "run_times": {"this_property": ["HSE06 single point with band energies (64 atoms, 24 k-points, bands at 5 k-points): 23 s on 32 vCPUs (AMD EPYC).", "r²SCAN+rVV10 single point with independent-particle optics (64 atoms, 36 k-points, 229 bands, k·p interpolation between the k-points): 44 s on 16 vCPUs (Intel Xeon).", "r²SCAN+rVV10 single point with independent-particle optics (64 atoms, 36 k-points, 1 k-point for the optics, 86 empty bands): 53 s on 16 vCPUs (Intel Xeon).", "Together these used 38 vCPU-minutes."]}}